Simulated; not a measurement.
{"formula": "Mn3CrSe6", "space_group": "R-3", "property": "relaxed structure and formation energy", "method": {"name": "r²SCAN", "program": "dft", "known_error": "On magnetic metals in our tests, it missed measured formation enthalpies by 0.08 eV per atom and volumes by 2% on average. Its competing phases and elements may have used any of our builds. Put on one zero, their energies agreed within 0.13 meV per atom in nine of ten, but about one magnetic run in fifty ended in another state."}, "notes": ["A learned potential took the relaxation's first steps, and DFT finished it. No distortion of lower symmetry was looked for, except any that an order of spins or orbitals brings, so the crystal may be unstable against one.", "The hull is built from a list of measured and predicted phases of these elements, in the same method. Most of those were relaxed by a learned potential and then loosely by DFT, which in a few left the potential's cell as it was.", "In our tests the cohesive energies of 22 transition metals missed by 0.4 eV per atom on average, and a compound carries its elements' errors in proportion.", "The states at the Fermi level are averaged over about 0.1 eV.", "A label such as Mn1 counts that element's sites, in the structure's order.", "Our list of phases has no other structure of this formula, so none was compared.", "Without a U, r²SCAN can turn an insulating sulfide or selenide with moments into a metal, as r²SCAN did GaV₄S₈ in our tests, though most such metals had no gap in HSE06 either.", "r²SCAN can give a metal moments that are too large, or that the real one lacks, and can choose the wrong order."], "caution": "Some of these results are doubtful; see the notes after them.", "values": {"formation_energy_eV_per_atom": -0.764, "energy_above_hull_meV_per_atom": 42, "cohesive_energy_eV_per_atom": 3.6, "band_gap_eV": 0.0, "states_at_fermi_level_per_eV_per_atom": 0.36, "unenhanced_sommerfeld_coefficient_mJ_per_K2_per_mol_of_atoms": 0.85, "density_g_per_cm3": 5.44, "volume_Å3_per_atom": 21.08, "magnetic_order": "ferromagnetic", "kind_of_order_is_decided_in_this_method": true, "net_moment_μB_per_formula_unit": 15.0, "dimensions_of_bonding": 3, "is_polar": false, "nearest_neighbours_Å": {"Mn–Se": 2.55, "Cr–Se": 2.56}, "neighbours": {"Mn1": "6 Se at 2.59 Å [MnSe₆ octahedron]", "Mn2": "6 Se (3 at 2.55 and 3 at 2.61 Å) [MnSe₆ octahedron, angles 87 to 96°]", "Cr": "6 Se at 2.56 Å [CrSe₆ octahedron]", "Se": "3 Mn (1 at 2.55, 1 at 2.59 and 1 at 2.61 Å) and 1 Cr at 2.56 Å"}, "shortest_distances_of_other_pairs_Å": {"Mn–Cr": 3.11, "Mn–Mn": 3.7}, "lowest_mixture_of_other_formulas": [{"formula": "MnSe2", "space_group": "P-3m1", "share_of_atoms": 0.45, "formation_energy_eV_per_atom": -0.675, "structure_is_by_analogy": true}, {"formula": "MnCr2Se4", "space_group": "Fd-3m", "share_of_atoms": 0.35, "formation_energy_eV_per_atom": -0.9, "structure_is_by_analogy": true}, {"formula": "MnSe", "space_group": "F-43m", "share_of_atoms": 0.2, "formation_energy_eV_per_atom": -0.94, "structure_is_from": "the Materials Project"}], "energy_above_that_mixture_meV_per_atom": 42}, "structure": {"cell": {"a": 6.409, "c": 17.777}, "sites": [["Mn", "3a", 0, 0, 0], ["Mn", "6c", 0, 0, 0.325], ["Cr", "3b", 0, 0, 0.5], ["Se", "18f", 0.004, 0.3238, 0.5855]], "relaxed_in": "r²SCAN", "before_relaxation": {"source": "a calculated one from the Alexandria database", "space_group": "R-3", "cell": {"a": 6.361, "c": 17.708}, "sites": [["Mn", "3a", 0, 0, 0], ["Mn", "6c", 0, 0, 0.3275], ["Cr", "3b", 0, 0, 0.5], ["Se", "18f", 0.0031, 0.3279, 0.5852]]}}, "notes_on_the_results": {"notes": ["Through its 6 Se, Mn1 shares edges with 6 Mn, and corners with 6 Cr. Through its 6 Se, Mn2 shares a face with 1 Cr, edges with 6 Mn, and corners with 3 Cr. Through its 6 Se, Cr shares faces with 2 Mn, and corners with 12 Mn.", "The formation energy is relative to antiferromagnetic δ-Mn (lower in r²SCAN than its usual form), antiferromagnetic bcc Cr and trigonal Se.", "The MnSe₂ in the mixture lies 46 meV per atom below a measured form, which is in space group Pa-3 (COD 1010097).", "The MnSe in the mixture lies 40 meV per atom below its usual form, which is in space group Fm-3m (COD 1541251).", "The relaxed crystal is itself among the listed phases, one from Alexandria.", "The Mn ions lie on a symmetry axis and, by a rough count from the net moment, may have their d level partly filled, and no run started from a Jahn–Teller distortion that alternates from ion to ion. So r²SCAN could have missed a gap that needs such a distortion, or an order of the orbitals or charges."]}, "run_times": {"relaxation_and_ground_state": ["The learned potential PET-OMat, first guess at the structure, which DFT may not use (10 atoms): 18 s on 4 vCPUs (Intel Xeon).", "r²SCAN single point (10 atoms, 4×4×4 k-mesh, spin-polarised): 18 s on 4 vCPUs (Intel Xeon 6975P-C).", "r²SCAN single point (10 atoms, 448 k-points, spin-polarised): 19 s on 16 vCPUs (AMD EPYC).", "r²SCAN relaxation (10 atoms, 6×6×6 k-mesh, spin-polarised, 6 steps): 4 s on one H100 GPU.", "r²SCAN single point, 16 runs (spin-polarised): from 7 s (10 atoms, 6×6×6 k-mesh, light settings) to 73 s (40 atoms, 80 k-points, light settings) on 16 vCPUs (AMD EPYC), summing to 5.0 min.", "r²SCAN relaxation (10 atoms, 6×6×6 k-mesh, spin-polarised, 6 steps): 22 s on 16 vCPUs (AMD EPYC).", "r²SCAN single point with band energies (10 atoms, 448 k-points, bands at 172 k-points, spin-polarised): 35 s on 16 vCPUs (Intel Xeon).", "r²SCAN single point with band energies (10 atoms, 448 k-points, bands at 40 k-points, spin-polarised): 74 s on 4 vCPUs (Intel Xeon 6975P-C).", "Together these used 1.8 vCPU-hours and 4 s of an H100."]}}